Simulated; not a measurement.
{"formula": "BaCuScTe2S", "space_group": "Cmcm", "property": "band gap", "method": {"name": "HSE06, without phonons or spin–orbit coupling, but for the values that name the coupling", "program": "dft", "known_error": "In our tests on 80 compounds of Cu or Ag, HSE06 missed the measured gap by 0.35 eV on average, and was usually too narrow."}, "notes": ["The change that spin–orbit coupling makes to the gap is from HSE06 made self-consistent with it.", "Coordinates of k are in the reciprocal axes of the conventional cell."], "values": {"band_gap_eV": 1.02, "gap_type": "indirect", "valence_top_at": "Γ", "conduction_bottom_at": "zone-boundary point k = (0, 1, 0)", "least_direct_gap_eV": 1.5, "least_direct_gap_at": "zone-boundary point k = (0, 1, 0)", "band_gap_with_spin_orbit_eV": 0.86, "least_direct_gap_with_spin_orbit_eV": 1.39}, "structure": {"cell": {"a": 4.144, "b": 14.528, "c": 10.348}, "sites": [["Ba", "4c", 0, 0.2747, 0.25], ["Cu", "4c", 0, 0.5209, 0.25], ["Sc", "4a", 0, 0, 0], ["Te", "8f", 0, 0.3647, 0.5562], ["S", "4c", 0, 0.9433, 0.25]], "relaxed_in": "r²SCAN+rVV10", "starting_structure": "a calculated one from the Open Quantum Materials Database"}, "ground_state": {"method": "r²SCAN+rVV10", "program": "dft", "energy_above_hull_meV_per_atom": 24, "band_gap_eV": 0.51, "band_gap_with_spin_orbit_eV": 0.41, "magnetic_order": "none"}, "run_times": {"this_property": ["HSE06 single point with band energies (12 atoms, 81 k-points, bands at 5 k-points): 51 s on 16 vCPUs (AMD EPYC).", "HSE06 single point (12 atoms, 12 k-points): 13 s on 16 vCPUs (AMD EPYC).", "HSE06+SOC single point (12 atoms, 12 k-points): 65 s on 16 vCPUs (AMD EPYC).", "Together these used 34 vCPU-minutes."]}}